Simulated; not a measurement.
{"formula": "Ti12Al3Ge", "space_group": "Pmmm", "property": "relaxed structure and formation energy", "method": {"name": "r²SCAN", "program": "dft", "known_error": "On alloys and other crystals with few anions or none in our tests, it missed measured formation enthalpies by 0.05 eV per atom and volumes by 1.5% on average. Its competing phases and elements may have used any of our builds. Put on one zero, their energies agreed within 0.13 meV per atom in nine of ten, but about one magnetic run in fifty ended in another state."}, "notes": ["A learned potential took the relaxation's first steps, and DFT finished it. No distortion of lower symmetry was looked for, except any that an order of spins or orbitals brings, so the crystal may be unstable against one.", "The hull is built from a list of measured and predicted phases of these elements, in the same method. Most of those were relaxed by a learned potential and then loosely by DFT, which in a few left the potential's cell as it was.", "In our tests the cohesive energies of 22 transition metals missed by 0.4 eV per atom on average, and a compound carries its elements' errors in proportion.", "The states at the Fermi level are averaged over about 0.1 eV.", "A label such as Ti1 counts that element's sites, in the structure's order.", "The formation energy is relative to ω-Ti (lower in r²SCAN than its usual form), fcc Al and diamond Ge.", "Our list of phases has no other structure of this formula, so none was compared.", "r²SCAN can give a metal moments that are too large, or that the real one lacks, and can choose the wrong order."], "caution": "Some of these results are doubtful; see the notes after them.", "values": {"formation_energy_eV_per_atom": -0.285, "energy_above_hull_meV_per_atom": 62, "cohesive_energy_eV_per_atom": 4.71, "band_gap_eV": 0.0, "states_at_fermi_level_per_eV_per_atom": 0.98, "unenhanced_sommerfeld_coefficient_mJ_per_K2_per_mol_of_atoms": 2.32, "density_g_per_cm3": 4.55, "volume_Å3_per_atom": 16.62, "magnetic_order": "ferrimagnetic", "kind_of_order_is_decided_in_this_method": false, "net_moment_μB_per_formula_unit": 0.71, "dimensions_of_bonding": 3, "is_polar": false, "nearest_neighbours_Å": {"Ti–Ti": 2.52, "Ti–Ge": 2.82, "Ti–Al": 2.83}, "neighbours": {"Ti1 and Ti3": "10 Ti (2 at 2.52 to 2.56 and 8 at 3.13 to 3.15 Å) and 4 Al at 2.84 to 2.87 Å", "Ti2 and Ti4": "10 Ti (2 at 2.54 to 2.56 and 8 at 3.10 to 3.13 Å), 2 Al at 2.83 to 2.86 Å and 2 Ge at 2.85 to 2.86 Å", "Ti5": "10 Ti (2 at 2.55 to 2.58 and 8 at 3.10 to 3.15 Å), 1 Ge at 2.82 Å and 3 Al (2 at 2.86 and 1 at 2.87 Å)", "Al1 and Al2": "12 Ti at 2.83 to 2.87 Å [icosahedron]", "Ge": "12 Ti (4 at 2.82, 4 at 2.85 and 4 at 2.86 Å) [icosahedron]"}, "lowest_mixture_of_other_formulas": [{"formula": "Ti3Al", "space_group": "P6_3/mmc", "share_of_atoms": 0.75, "formation_energy_eV_per_atom": -0.296, "structure_is_from": "the Materials Project"}, {"formula": "Ti2Ge", "space_group": "P-62m", "share_of_atoms": 0.188, "formation_energy_eV_per_atom": -0.67, "structure_is_from": "Alexandria"}, {"formula": "Ti", "share_of_atoms": 0.062}], "energy_above_that_mixture_meV_per_atom": 62}, "structure": {"cell": {"a": 5.129, "b": 5.099, "c": 10.171}, "sites": [["Ti", "2m", 0, 0.25, 0], ["Ti", "2n", 0, 0.251, 0.5], ["Ti", "2s", 0.5, 0, 0.1238], ["Ti", "2s", 0.5, 0, 0.3753], ["Ti", "4x", 0.2518, 0.5, 0.2529], ["Al", "1f", 0.5, 0.5, 0], ["Al", "2q", 0, 0, 0.2513], ["Ge", "1h", 0.5, 0.5, 0.5]], "relaxed_in": "r²SCAN", "before_relaxation": {"source": "a calculated one from the Alexandria database", "space_group": "Pmmm", "cell": {"a": 5.095, "b": 5.097, "c": 10.192}, "sites": [["Ti", "2m", 0, 0.2494, 0], ["Ti", "2n", 0, 0.2505, 0.5], ["Ti", "2s", 0.5, 0, 0.126], ["Ti", "2s", 0.5, 0, 0.3761], ["Ti", "4x", 0.2501, 0.5, 0.2524], ["Al", "1f", 0.5, 0.5, 0], ["Al", "2q", 0, 0, 0.2517], ["Ge", "1h", 0.5, 0.5, 0.5]]}}, "notes_on_the_results": {"notes": ["The magnetic order is undecided, since the lowest states are too close to rank with confidence."]}, "run_times": {"relaxation_and_ground_state": ["The learned potential PET-MAD, first guess at the structure, which DFT may not use (16 atoms): 16 s on 4 vCPUs (AMD EPYC).", "r²SCAN single point, 2 runs (16 atoms): 29 s (48 k-points, spin-polarised) and 30 s (144 k-points, light settings) on 4 vCPUs (Intel Xeon).", "r²SCAN single point, 56 runs (spin-polarised): from 8 s (16 atoms, 128 k-points, light settings) to 3.8 min (32 atoms, 72 k-points, light settings) on 16 vCPUs, summing to 45 min.", "r²SCAN relaxation, 5 runs (spin-polarised): from 21 s (16 atoms, 144 k-points, 5 steps) to 2.1 min (32 atoms, 72 k-points, 6 steps) on 16 vCPUs, summing to 5.8 min.", "r²SCAN single point, 11 runs (spin-polarised): from 20 s (16 atoms, 128 k-points, light settings) to 12 min (16 atoms, 144 k-points, light settings) on 16 vCPUs, summing to 36 min.", "r²SCAN single point with band energies (32 atoms, 192 k-points, bands at 91 k-points, spin-polarised): 3.7 min on 16 vCPUs (Intel Xeon).", "Together these used 24 vCPU-hours."]}}